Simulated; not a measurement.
{"formula": "RhSbO4", "space_group": "P2_1/c", "property": "Bader charges", "method": {"name": "r²SCAN, with Bader's analysis of the density", "program": "our DFT code", "known_error": "In our tests on over 100 crystals, our DFT code's and VASP's mean charges of an element differed by 0.01 e in the median, and by about 0.3 e at most, in perchlorates, where our DFT code's match a calculation with all the electrons."}, "notes": ["Sites are numbered by element in the order of the structure's list, and are given only where an element's atoms differ by 0.05 e or more.", "A Bader charge is not an oxidation state: in a salt it's usually smaller, and in an alloy it also counts how the atoms share the space.", "Our own script averages the atoms' charges, and gives any maximum of the density on a bond between two like atoms of a non-metal or metalloid to those atoms.", "The values leave out spin–orbit coupling."], "caution": "The crystal's structure or ground state is in some doubt; see the notes after the results.", "values": {"mean_charges_e": {"Rh": 1.49, "Sb": 3.07, "O": -1.14}, "charges_of_unlike_sites_e": {"O1": -1.08, "O2": -1.2}, "mean_basin_volumes_Å3": {"Rh": 11.8, "Sb": 9.1, "O": 11.6}}, "structure": {"cell": {"a": 5.54, "b": 4.66, "c": 5.605, "beta": 111.96}, "sites": [["Rh", "2a", 0, 0, 0], ["Sb", "2d", 0.5, 0, 0.5], ["O", "4e", 0.1591, 0.1875, 0.3533], ["O", "4e", 0.3518, 0.6943, 0.6587]], "relaxed_in": "r²SCAN", "starting_structure": "a calculated one from the Alexandria database"}, "ground_state": {"method": "r²SCAN", "program": "our DFT code", "energy_above_hull_meV_per_atom": 5, "magnetic_order": "none"}, "notes_on_the_results": {"notes": ["The remaining notes are on the crystal's structure and ground state.", "The crystal lies 5 meV per atom above another structure of this formula, one from the Materials Project in space group I4_1md.", "In our tests on compounds of Rh, Ir, Pd, Pt or Au with oxygen or a halogen, so narrow a gap in r²SCAN was typically 45 to 65% narrower than HSE06's, which may itself be too wide."]}, "run_times": {"this_property": ["Our DFT code, r²SCAN single point with Bader charges (12 atoms, 256 k-points): 18 s on 4 vCPUs (AMD EPYC)."]}}